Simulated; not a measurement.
{"formula": "Ag2CuBrCl2", "space_group": "Cmc2_1", "property": "effective masses", "method": {"name": "r²SCAN+rVV10 without spin–orbit coupling or phonons, as the bare bands' conductivity masses, averaged over each edge's carriers at 300 K", "program": "The DFT code and BoltzTraP2 26.3.1"}, "notes": ["A carrier's mass is the harmonic mean over directions.", "The distance to the next band is the least at one k-point, among the states within 0.1 eV of the edge.", "Coordinates of k are in the reciprocal axes of the conventional cell.", "The remaining notes are on the crystal's structure and ground state.", "r²SCAN binds monovalent Cu in halides too weakly against divalent Cu and the metal, by 0.3 to 0.5 eV for each Cu atom in our tests against measurement. So it makes the real CuCl, CuBr and CuI unstable, and halides with less Cu too stable.", "r²SCAN+rVV10 puts Cu's and Ag's filled d levels too high, so such a compound's gap is typically 1 to 2 eV too narrow, and can close."], "caution": "Some of these results are doubtful; see the notes after them.", "structure": {"cell": {"a": 11.068, "b": 7.174, "c": 6.825}, "sites": [["Ag", "8b", 0.1308, 0.225, 0], ["Cu", "4a", 0, 0.2914, 0.3403], ["Br", "4a", 0, 0.3966, 0.7156], ["Cl", "8b", 0.1716, 0.1156, 0.3557]], "relaxed_in": "r²SCAN+rVV10", "starting_structure": "a calculated one from the Alexandria database"}, "values": {"electron_mass_mₑ": 0.47, "electron_masses_by_direction_mₑ": {"along b": 0.42, "along a": 0.44, "along c": 0.58}, "electron_density_of_states_mass_mₑ": 0.46, "effective_density_of_conduction_states_at_300_K_per_cm3": 7.8e+18, "conduction_bottom_at": "Γ", "distance_to_the_next_conduction_band_eV": 2.29, "hole_mass_mₑ": 3.2, "hole_masses_by_direction_mₑ": {"along c": 2.2, "along a": 2.7, "along b": 7.7}, "hole_density_of_states_mass_mₑ": 5.7, "effective_density_of_valence_states_at_300_K_per_cm3": 3.4e+20, "valence_top_at": "Γ", "distance_to_the_next_valence_band_eV": 0.0}, "ground_state": {"method": "r²SCAN+rVV10", "program": "dft", "energy_above_hull_meV_per_atom": 40, "magnetic_order": "none"}, "notes_on_the_results": {"notes": ["HSE06 puts the valence top near k = (0.5, 0.5, 0.35), so the holes' masses may differ from these.", "The gap of these bands, 1.24 eV, is well under HSE06's with spin–orbit coupling, 2.29, so their edges may be other states than the real ones, or have other shapes.", "The remaining notes are on the crystal's structure and ground state.", "The crystal's relaxation moved far from the starting structure."], "on_the_method": {"known_error": "We have no test on bands as narrow as its holes', whose masses depend strongly on the functional, and whose real carriers often hop as small polarons."}}, "run_times": {"this_property": ["r²SCAN+rVV10 single point with band energies, 6 runs (12 atoms, 36 k-points): from 12 s (bands at 103 k-points) to 59 s (bands at 320 k-points) on 16 vCPUs, summing to 3.0 min.", "BoltzTraP2, band interpolation and Boltzmann transport (12 atoms, 7 bands, 620 irreducible k-points): 16 s on 4 vCPUs (AMD EPYC).", "Together these used 49 vCPU-minutes."]}}